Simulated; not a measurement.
{"formula": "V7S8", "space_group": "P-1", "property": "a calculation that gave no result", "of": {"calculation": "a swap", "settings": {"elements": "electronegative"}}, "method": {"name": "a swap, for the crystal as relaxed in r²SCAN", "program": "dft"}, "notes": ["The remaining notes are on the crystal's structure and ground state.", "A non-collinear magnetic order, of which none was calculated, may be lower.", "r²SCAN can give a metal moments that are too large, or that the real one lacks, and can choose the wrong order.", "r²SCAN's large moments on V made several metals' volumes over 5% too large in our tests."], "caution": "Some of these results are doubtful; see the notes after them.", "structure": {"cell": {"a": 6.925, "b": 7.015, "c": 6.731, "alpha": 58.68, "beta": 75.11, "gamma": 60.7}, "sites": [["V", "1a", 0, 0, 0], ["V", "1c", 0, 0.5, 0], ["V", "1d", 0.5, 0, 0], ["V", "2i", -0.0053, 0.7317, 0.498], ["V", "2i", 0.4914, 0.259, 0.4848], ["S", "2i", 0.1669, 0.0392, 0.2588], ["S", "2i", 0.1694, 0.549, 0.2385], ["S", "2i", 0.334, 0.9603, 0.7484], ["S", "2i", 0.3326, 0.4561, 0.7438]], "relaxed_in": "r²SCAN", "starting_structure": "a calculated one from the Alexandria database"}, "ground_state": {"method": "r²SCAN", "program": "dft", "energy_above_hull_meV_per_atom": 8, "magnetic_order": "ferrimagnetic", "kind_of_order_is_decided_in_this_method": false}, "notes_on_the_results": {"notes": ["Those differ slightly, which adds to the error of any difference between the runs, and can by itself fail a check.", "It was stopped before it finished.", "The remaining notes are on the crystal's structure and ground state.", "The magnetic order is undecided, since the lowest states are too close to rank with confidence.", "In its magnetic order, a distortion shifts atoms by up to 0.04 Å, which is averaged out in the structure that is given.", "The ground state's bands, in r²SCAN, touch or overlap only slightly, and that functional can close a real gap."]}, "run_times": {"this_calculation": ["The learned potential PET-OMat, relaxations of a supercell with an antisite pair, 2 runs (60 atoms): 2.1 min (93 defect positions) and 3.1 min (112 defect positions) on 16 vCPUs.", "r²SCAN relaxation in a fixed cell, 168 runs (60 atoms, 3×3×3 k-mesh, spin-polarised): from 78 s (5 steps) to 35 min (31 steps) on 16 vCPUs, summing to 37 h.", "r²SCAN relaxation in a fixed cell (60 atoms, 3×3×3 k-mesh, spin-polarised, 21 steps): 2.6 h on 16 vCPUs (Intel Xeon).", "r²SCAN relaxation in a fixed cell, 2 runs (60 atoms, 3×3×3 k-mesh, spin-polarised): 3.7 h (20 steps) and 4.2 h (21 steps) on 32 vCPUs (Intel Xeon).", "r²SCAN single point, 114 runs (spin-polarised): from 25 s (15 atoms, 108 k-points) to 11 min (60 atoms, 180 k-points) on 16 vCPUs, summing to 5.2 h.", "r²SCAN relaxation in a fixed cell, with its SCF unconverged, 3 runs (60 atoms, 3×3×3 k-mesh, spin-polarised): from 48 min (4 steps) to 63 min (5 steps) on 16 vCPUs (Intel Xeon), summing to 2.8 h.", "r²SCAN single point, with its SCF unconverged (60 atoms, 3×3×3 k-mesh, spin-polarised): 26 min on 16 vCPUs (Intel Xeon).", "r²SCAN single point (60 atoms, 3×3×3 k-mesh, spin-polarised): 30 min on 32 vCPUs (Intel Xeon).", "r²SCAN relaxation in a fixed cell, unfinished (60 atoms, 3×3×3 k-mesh, spin-polarised): 5.0 h on 32 vCPUs (Intel Xeon).", "Together these used 1197 vCPU-hours."]}}